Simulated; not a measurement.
{"formula": "Ni8Pt", "space_group": "I4/mmm", "property": "magnetic ground state among collinear orders", "method": {"name": "r²SCAN", "program": "dft", "known_error": "On metals of V to Ni other than oxides and halides in our tests, it told rightly whether a magnet has a net moment or is an antiferromagnet in 82 of 96, made strong magnets' net moments 14% too large on average, and gave moments to 13 of 22 that have no magnetic order. Its competing phases and elements may have used one too. Put on one zero, their energies agreed within 0.13 meV per atom in nine of ten, but about one magnetic run in fifty ended in another state."}, "notes": ["The moments are spins alone, and a site's is that within a sphere whose radius is about 0.4 of its atom's shortest bond.", "A label such as Ni1 counts that element's sites, in the structure's order.", "The values with spin–orbit coupling rest on a further run, with no atom moved and the spins started along c. All the others leave it out.", "Moments that are too large can reverse the polarisation's sign, as they do in iron.", "In our tests r²SCAN made most magnetic metals' net moments too large, a few by over half. A weak moment can be several times too large, and even a large one may not be real."], "caution": "Some of these results are doubtful; see the notes after them.", "structure": {"cell": {"a": 7.515, "c": 3.545}, "sites": [["Ni", "8h", 0.3285, 0.3285, 0], ["Ni", "8i", 0.3382, 0, 0], ["Pt", "2a", 0, 0, 0]], "relaxed_in": "r²SCAN", "starting_structure": "a calculated one from the Alexandria database"}, "values": {"magnetic_order": "ferromagnetic", "kind_of_order_is_decided_in_this_method": true, "net_moment_μB_per_formula_unit": 6.5, "magnetisation_T": 0.76, "site_moments_μB": {"Ni1": 0.83, "Ni2": 0.86, "Pt": 0.33}, "spin_polarisation_at_fermi_level_percent": -76, "with_spin_orbit": {"sizes_of_spin_moments_μB": {"Ni": 0.85, "Pt": 0.34}, "net_spin_moment_μB_per_formula_unit": 6.52}, "without_it_on_the_same_k_points": {"sizes_of_spin_moments_μB": {"Ni": 0.85, "Pt": 0.33}, "net_spin_moment_μB_per_formula_unit": 6.54}, "list_of_orders": [{"order": "parallel spins", "energy_meV_per_magnetic_atom": 0}, {"order": "spins opposed in half of the Ni1–Ni1 pairs at 2.43 Å and none of the Ni1–Ni2 pairs at 2.47 Å (0.6 μB on Ni and 0.1 μB on Pt)", "energy_meV_per_magnetic_atom": 88}, {"order": "spins opposed in all of the Ni1–Ni1 pairs at 2.43 Å and all of the Ni1–Ni2 pairs at 2.47 Å (0.4 to 0.7 μB on Ni)", "energy_meV_per_magnetic_atom": 102}]}, "ground_state": {"method": "r²SCAN", "program": "dft", "energy_above_hull_meV_per_atom": 8}, "notes_on_the_results": {"notes": ["By their coarse meshes of k-points, the list's energies can be several meV off.", "The polarisation is averaged over about 0.1 eV, and is negative since it favours the minority spin.", "This is the lowest state found from 11 collinear starts. The list's distances and energies, per Ni, are from rougher runs with fewer k-points, on the structure relaxed from parallel spins. With the two compared states relaxed and with the full k-points, the best other state of short period lies 101 meV per Ni higher. An order that turns over less often, as with two layers up and two down, lies closer to parallel spins, at +88 meV per Ni in the rougher runs, but isn't counted as the best other state. The list leaves out further states, from +110 up."]}}